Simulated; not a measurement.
{"formula": "Na2UO4", "space_group": "Pbam", "property": "surface energy and band edges", "of": {"face": "(1 0 0)", "termination": "O, with O at 0.37 Å and Na at 0.87 Å beneath it as cut"}, "method": {"name": "r²SCAN on a slab, with HSE06 for the band edges that are marked so", "program": "dft", "known_error": "In our tests on ten faces, ionisation energies were on average 0.4 eV off in HSE06 and 0.8 in r²SCAN, and up to 1.1 and 1.7 too low (MgO), and seven faces' affinities 0.3 and 0.4 eV off on average, and up to 0.9 and 1.2; the surface energy is untested."}, "notes": ["The band edges are the crystal's own, and leave out the face's states in the gap.", "The cut breaks 23.5 Na–O (2.34 to 2.66 Å) bonds per nm², for the two new faces together.", "The slab is bare and stoichiometric. A learned potential (PET-OMat) chose its cut and starting positions, from which r²SCAN relaxed it, with its middle held. A reconstruction may have been missed.", "The remaining notes are on the crystal's structure and ground state.", "Where empty 5f levels set the gap, that in r²SCAN can be far narrower than a hybrid functional's, and we haven't tested it against measurement.", "With spin–orbit coupling a gap in r²SCAN is usually too narrow, so it needn't be nearer the real one than the gap without."], "structure": {"cell": {"a": 5.686, "b": 9.694, "c": 3.51}, "sites": [["Na", "4g", 0.0582, 0.3158, 0], ["U", "2b", 0, 0, 0.5], ["O", "4g", 0.211, 0.0543, 0], ["O", "4h", 0.1459, 0.8216, 0.5]], "relaxed_in": "r²SCAN", "starting_structure": "a calculated one from the Materials Project", "slab": {"atoms": 42, "thickness_A": 17.1, "surface_cell": {"a": 3.51, "b": 9.69, "gamma": 90.0}}}, "values": {"surface_energy_J_per_m2": 0.6, "ionisation_energy_eV": 6.2, "electron_affinity_eV": 4.07, "ionisation_energy_hse06_eV": 7.08, "electron_affinity_hse06_eV": 3.24, "gap_at_face_eV": 1.89, "filled_surface_states_above_valence_top_eV": 0.23, "tensile_surface_stress_averaged_over_directions_N_per_m": -0.2, "outer_atoms_move_out_from_slab_middle_A": {"O": -0.13}}, "ground_state": {"method": "r²SCAN", "program": "dft", "energy_above_hull_meV_per_atom": 0, "magnetic_order": "none"}, "notes_on_the_results": {"notes": ["The band edges in HSE06 rest on its gap for the crystal, of 3.84 eV. Spin–orbit coupling, which is left out, may narrow this gap, as it does those of UO₃'s forms by 0.4 to 1.0 eV (Wei et al., 2025). Without it, HSE06's gaps for four of those are 0.3 to 1.3 eV wider than the measured ones.", "The values leave out spin–orbit coupling, which takes the crystal's gap from 2.13 to 1.86 eV, and can move both band edges."]}, "run_times": {"this_property": ["The learned potential PET-OMat, first guess at the structure, which DFT may not use (14 atoms): 9 s on 4 vCPUs (AMD EPYC).", "The learned potential PET-OMat, screening and relaxations of candidate slabs, 3 runs (at most 128 atoms): from 80 s (1 face) to 9.8 min (14 faces) on 16 vCPUs, summing to 13 min.", "r²SCAN relaxation in a fixed cell, 6 runs (cell with vacuum): from 15 s (28 atoms, 15 k-points, 5 steps) to 36 s (42 atoms, 10 k-points, 6 steps) on 16 vCPUs (AMD EPYC), summing to 2.4 min.", "r²SCAN single point, 8 runs: from 10 s (14 atoms, 72 k-points) to 45 s (42 atoms, 8 k-points, cell with vacuum) on 4 vCPUs (AMD EPYC), summing to 3.6 min.", "r²SCAN single point, 4 runs (cell with vacuum): from 20 s (42 atoms, 12 k-points) to 33 s (70 atoms, 12 k-points) on 16 vCPUs (AMD EPYC), summing to 97 s.", "r²SCAN single point with band energies, 3 runs (cell with vacuum): from 49 s (42 atoms, 18 k-points, bands at 23 k-points) to 65 s (70 atoms, 12 k-points, bands at 23 k-points) on 16 vCPUs (AMD EPYC), summing to 2.8 min.", "r²SCAN single point with band energies, 2 runs (14 atoms, bands at 1 k-point): 8 s (54 k-points) and 10 s (48 k-points) on 4 vCPUs (AMD EPYC).", "HSE06 single point with band energies (14 atoms, 48 k-points, bands at 1 k-point): 40 s on 16 vCPUs (Intel Xeon 6975P-C).", "HSE06 single point, 3 runs (cell with vacuum): from 3.1 min (28 atoms, 12 k-points) to 19 min (42 atoms, 8 k-points) on 16 vCPUs (AMD EPYC), summing to 27 min.", "Together these used 13 vCPU-hours.", "These runs were for 3 cuts of its faces together."]}}